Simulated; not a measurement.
{"formula": "MnFe5Al6", "space_group": "Cmmm", "property": "magnetocrystalline anisotropy and orbital moments", "method": {"name": "r²SCAN with spin–orbit coupling, in the projected form, by second variation, summed by tetrahedra", "program": "dft", "known_error": "On 20 ferromagnetic metals in our tests, given their measured structures and orders, it had the measured easy direction for 16 and the anisotropy constant within a factor of two for 10, but another order can reverse its sign. r²SCAN has no unique form for spins that can tilt. On 60 random magnets with small cells, in the DFT code but with smearing, older PAW data and coarser k-meshes, the spin–orbit part in its multicollinear form, which we trust less, differed from the projected form's by a median of 21%, and had the other sign for 6. In the projected form, second variation came within 10% of self-consistent runs for 56 of the 58 of those that had both."}, "notes": ["These values belong to the calculated collinear order, which may well not be the real one, and another order would have others.", "The anisotropy is for 0 K, and includes the dipolar energy. We haven't tested the orbital moments against measurements.", "The remaining notes are on the crystal's structure and ground state.", "A non-collinear magnetic order, of which none was calculated, may be lower.", "r²SCAN can give a metal moments that are too large, or that the real one lacks, and can choose the wrong order."], "caution": "The crystal's structure or ground state is in some doubt; see the notes after the results.", "values": {"anisotropy_constant_MJ_per_m3": 0.045, "anisotropy_energy_meV_per_magnetic_atom": 0.0073, "easy_axis": "b", "hard_axis": "c", "direction_is_clear_of_the_k_point_error": true, "orbital_moments_μB": {"spins along b": {"Mn": 0.017, "Fe1": 0.06, "Fe2": 0.053, "Fe3": 0.057}, "spins along a": {"Mn": 0.018, "Fe1": 0.059, "Fe2": 0.052, "Fe3": 0.058}}}, "structure": {"cell": {"a": 3.734, "b": 11.231, "c": 7.416}, "sites": [["Mn", "2a", 0, 0, 0], ["Fe", "2d", 0, 0, 0.5], ["Fe", "4i", 0, 0.3313, 0], ["Fe", "4j", 0, 0.3329, 0.5], ["Al", "4l", 0, 0.5, 0.2503], ["Al", "8n", 0, 0.1668, 0.2503]], "relaxed_in": "r²SCAN", "starting_structure": "a calculated one from the Alexandria database"}, "ground_state": {"method": "r²SCAN", "program": "dft", "energy_above_hull_meV_per_atom": 0, "magnetic_order": "ferrimagnetic"}, "notes_on_the_results": {"notes": ["In the calculated order, spins are parallel out to 2.66 Å, and opposed in all of the Fe1–Mn pairs at 3.71 Å and in all of the Fe2–Fe3 pairs at 3.71 Å. An element's sites are numbered as they come in the structure. The real crystal's pattern can be another.", "Spin–orbit coupling is added to the collinear state by second variation. In r²SCAN the spin moments within atomic spheres are Mn 3.04, Fe1 −2.50, Fe2 2.48, Fe3 −2.54 μB. The magnetic atoms are taken to be those of Mn, Fe1, Fe2 and Fe3.", "The easiest direction is b. Spins along a cost 0.0073 meV per magnetic atom more, and along c, the hardest, 0.0981. The barrier between the first two is K = 0.045 MJ/m³, to within about 0.011 from the k-points and how they are summed.", "In meV per magnetic atom, the energy along a less that along b is made of +0.0066 from spin–orbit coupling in second variation with smearing, +0.0006 from removing the smearing and +0.0001 from the dipolar fields between the atoms (without a sample's shape). Half the change in each element's spin–orbit energy is Mn −0.0023, Fe +0.0085, Al +0.0003. That splits what two elements cause together equally between them, and would add up to the first part if second order were exact.", "Orbital moments are means over a site's atoms, projected on orthogonalised (Löwdin) atomic orbitals, in second variation, and positive where parallel to the atom's spin.", "The dipolar part is summed over the spin density of the run without spin–orbit coupling. It leaves out each atom's field on itself, taking an atom to be all the points that lie nearest to it.", "In its projected form, r²SCAN sees the spin density only along the direction that is being tested, so a tilt of the spins away from that direction has no exchange field.", "The finest k-mesh has 2,400 points. The directions' energies are summed on it by tetrahedra, which have no smearing but converge more slowly with the k-mesh. The density, the spin and orbital moments and the elements' shares have a Gaussian smearing of 0.1 eV. The PAW data and the cutoff, of 561 eV, are the defaults of the DFT code.", "The remaining notes are on the crystal's structure and ground state.", "The crystal's relaxation moved far from the starting structure."]}, "run_times": {"this_property": ["r²SCAN single point (12 atoms, 300 k-points, spin-polarised): 22 s on 4 vCPUs (Intel Xeon).", "NumPy and SciPy, dipolar sum over the spin density: 6 s on 4 vCPUs (Intel Xeon).", "r²SCAN single point with force-theorem magnetic anisotropy, continued from the converged state (12 atoms, 300 k-points, 2,400-point k-mesh for the non-self-consistent bands, spin-polarised): 5.2 min on 4 vCPUs (Intel Xeon).", "Together these used 23 vCPU-minutes."]}}